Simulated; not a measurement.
{"formula": "TiCoSb", "space_group": "F-43m", "property": "point defect", "of": {"defect": "Se on Sb's site"}, "method": {"name": "HSE06 supercell at one k-point, with the atoms held where r²SCAN left them after a search in PBEsol, and corrected for its size", "program": "VASP 6.6.1, with our DFT code for the band gap and the permittivities, and pydefect 0.10.1 for the correction", "known_error": "Twenty donors' levels were 0.13 eV from measured ones on average, but the eight deeper than 0.1 eV were 0.3 off and the worst 1.2."}, "notes": ["Charges from +1 to −1 were calculated, in a supercell of 48 atoms whose images lie 10.1 Å apart. There, at one mean-value k-point, away from Γ, VASP relaxed eight defect structures with PBEsol, and then, with r²SCAN, the best at each charge that the defect held. A relaxation stops, often at its first step in the second functional, once it is predicted to gain under 4 meV more in the first or 8 meV in the second, and that gain is counted. One that runs out of steps may have up to 50 meV left. The size correction (after Kumagai and Oba) uses a static permittivity of 29.", "Only the nearest neighbours are listed, so longer bonds may be left out.", "HSE06 may make the gap of a non-magnetic compound of Co far too wide, as it does pyrite's by over 1 eV, so levels may lie nearer one edge or both than is given.", "The remaining notes are on the crystal's structure and ground state.", "The gap in r²SCAN is typically 20 to 30% too narrow, by our tests."], "caution": "Some of these results are doubtful; see the notes after them.", "values": {"host_band_gap_eV": 1.41}, "structure": {"cell": {"a": 5.853}, "sites": [["Ti", "4a", 0, 0, 0], ["Co", "4c", 0.25, 0.25, 0.25], ["Sb", "4b", 0.5, 0.5, 0.5]], "relaxed_in": "r²SCAN", "starting_structure": "a calculated one from the Materials Project"}, "ground_state": {"method": "r²SCAN", "program": "our DFT code", "energy_above_hull_meV_per_atom": 0, "magnetic_order": "none"}, "notes_on_the_results": {"notes": ["VASP then ran HSE06 on two of the defect's structures and on the perfect cell, with the atoms held. Those are the states that were stable in r²SCAN or might become so, and the hybrid hasn't tested any other charge. The valence-band top is the perfect cell's highest level, moved by r²SCAN's step from its k-point to the true top, and the gap of 1.4 eV is HSE06's by our DFT code. These values leave out spin–orbit coupling, which narrows the ground state's gap by 0.02 eV.", "A carrier is widely spread in the hybrid. In so small a cell its exchange with itself and the size correction then make its level too deep, so that isn't settled.", "As the Fermi level rises through the gap, the defect's charge seems to go from +1 to 0. (+1/0) isn't settled, and came out 0.83 eV above the valence-band top and 0.57 eV below the conduction-band bottom. No negative state was found to be stable in the gap.", "Counting from the valence-band top, the study from r²SCAN's energies, in the same gap, has (+1/0) shallow, about 0.032 eV from the conduction-band bottom by a hydrogen-like model.", "At a charge of +1, it has 4 Co at 2.44 Å and 6 Ti at 2.90 Å, where Sb had 4 Co at 2.53 Å and 6 Ti at 2.93 Å. At a charge of 0, with one unpaired electron, it has 4 Co at 2.44 Å and 6 Ti at 2.90 Å, where Sb had 4 Co at 2.53 Å and 6 Ti at 2.93 Å.", "At a charge of 0 a carrier has a wide orbital, which in so small a cell gains up to 0.16 eV too much by exchange with itself, so it may be bound that much less.", "At a charge of 0 the host's own atoms have taken moments in the hybrid, which the runs without spin lack. That can make it far too stable, so these levels and energies can't be trusted. At a charge of −1 the extra electrons spread widely from each of the search's usual starting structures that settled in PBEsol, whose conduction band lies too low. So four distorted starting structures were relaxed again at a k-point where that band lies 0.17 eV higher. None gave a settled structure with those electrons localised in the gap. A DX centre isn't ruled out."]}, "run_times": {"this_property": ["Our DFT code, r²SCAN single point (3 atoms, 6×6×6 k-mesh): 4 s on 4 vCPUs (Intel Xeon 6975P-C).", "Our DFT code, HSE06 single point with band energies (3 atoms, 7×7×7 k-mesh, bands at 5 k-points): 44 s on 16 vCPUs (AMD EPYC).", "Our DFT code, r²SCAN single point with band energies (3 atoms, 7×7×7 k-mesh, bands at 4 k-points): 5 s on 4 vCPUs (AMD EPYC).", "Our DFT code, r²SCAN DFPT Γ-point phonons, permittivity and Born charges with their ground state (3 atoms, 7×7×7 k-mesh, further k-points of its own for the field's response): 8 s on 4 vCPUs (AMD EPYC).", "pydefect, finite-size charge corrections, 8 runs: 3 to 4 s each on 4 vCPUs (AMD EPYC), summing to 25 s.", "Its runs, timed or not, include those on the perfect crystal, and the semilocal search for the defect's structures."]}}